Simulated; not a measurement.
{"title": "Later ligand exchange, on hydroxylated bixbyite In₂O₃(111), with 3.4 bridging OH per nm²: first Sn(NMe₂)₄ binds at O–H and loses NMe₂ as HNMe₂; and in this step the grafted group loses NMe₂ as HNMe₂ to another O–H", "sort": "later ligand exchange", "process": "Steps of this sort occur in a precursor's half-cycle of atomic layer deposition. These molecules and this surface are one of many combinations that were calculated for comparison, and need not be a working process.", "equation": "O–H* + O–Sn(NMe₂)₃* → (O)₂Sn(NMe₂)₂* + HNMe₂", "notation": "A star marks what is bound to the surface. The atoms before a grafted atom count the surface's hydrogens that its ligands have taken, and it may be bonded to more. NMe₂ is dimethylamido.", "surface": "hydroxylated bixbyite In₂O₃(111), with 3.4 bridging OH per nm², carrying the product of O–H* + Sn(NMe₂)₄ → O–Sn(NMe₂)₃* + HNMe₂. Its Sn atom is bonded to one O of the face's own", "molecules": ["Sn(NMe₂)₄, tetrakis(dimethylamido)tin (TDMASn)", "HNMe₂, dimethylamine"], "series": [{"series": "on several surfaces: first Sn(NMe₂)₄ binds at X–H and loses NMe₂ as HNMe₂; and in this step the grafted group loses NMe₂ as HNMe₂ to another X–H", "what_changes": "the surface", "here": "hydroxylated bixbyite In₂O₃(111), with 3.4 bridging OH per nm²"}, {"series": "on hydroxylated bixbyite In₂O₃(111), with 3.4 bridging OH per nm²: Sn(NMe₂)₄ loses one NMe₂ after another, the first as it arrives from the gas", "what_changes": "the number of ligands already lost", "here": 1}], "method": {"slab": "The slab was cut from the bulk crystal, with 3 trilayers, of which the lowest is held. Water was split on it, at places that were sought with the learned potential PET-MAD and ranked in r²SCAN+rVV10. Its back has the same ending, which is held too. The cell has r²SCAN+rVV10's own lattice constants. For this record DFT relaxed all but the 49 held atoms of the slab's 165 (In₄₈SnC₆H₂₉N₃O₇₈), in a periodic cell of 14.32 by 14.32 Å at 120° (1.78 nm²) that is 27.5 Å high.", "dft": "Plane-wave PAW DFT in our DFT code, with a cutoff of 540 eV (around which the plane waves fade out), the Γ point alone, Gaussian smearing of 0.01 eV and a dipole correction. Each gas is one molecule in a box, at the same cutoff. Structures were converged on r²SCAN+rVV10's own forces, to 0.03 eV/Å unless a doubt says otherwise, by our optimiser, in which a learned potential only chooses the next point. Each energy is then a single point with a search for lower electronic states, magnetic ones included. The values in HSE06-D3(BJ), rev-vdW-DF2 and RPBE are such single points on r²SCAN+rVV10's structures, and not those methods' own minima or saddles. RPBE has no dispersion term, so can put a state that dispersion binds, as it does a large adsorbed molecule, far too high.", "search": "Paths were searched with the potential PET-MAD (PET-MAD-S 1.6, learned from r²SCAN without spin), with D3(BJ) added. From 3 choices of reacting atoms it relaxed 208 poses with the bonds half made, tried to climb from 32 of them to saddles, and drove the bonds from 20 other starts, and found 19 paths, repeats included. A second learned potential made 152 further searches for saddles. 5 of the lowest paths were then tried in DFT. The record gives one that runs downhill from the gas if there is one, and otherwise the lowest, preferring those without side reactions. Each saddle has a negative curvature in DFT, and was followed down on both sides. A lower path, or another reaction altogether, may exist.", "zero_point_terms": "They are harmonic, from the vibrations of 18 atoms at and around the reacting bonds, with all the others held. Each is for r²SCAN+rVV10's own states, and needn't suit a method whose value is between others. None is given for a value whose free molecule isn't wholly among those atoms.", "warnings": "The optimiser's points go through the program's interface for dynamics, which can warn of a trajectory's energy whenever the search jumps to an unrelated structure. A real change of electronic state at a given structure shows against its single point, and is then listed as a doubt."}, "known_errors": ["This sort of step missed our check against measurements. Against 4 measured apparent activation energies, of silanes with silica's OH and of water with Al–CH₃, with zero-point terms added, r²SCAN+rVV10 was off by 0.27 eV on average (31% of their mean size), and too low in 2. On the same structures the error was 0.26 eV (30%) in HSE06-D3(BJ), 0.28 eV (33%) in rev-vdW-DF2, 0.48 eV (56%) in RPBE. Of 5 differences over 0.3 eV between those cases, r²SCAN+rVV10 had the right sign in 3, and was off by 0.45 eV (55%) on average. One reference was measured in supercritical CO₂, and one is our slope through two measured rates. No barrier of a metal precursor, or on a nitride, was checked. As a rough test of energies, one molecule's ligand exchanges in r²SCAN+rVV10 released this share of a whole cycle's measured heat, which includes the film's condensation: 72% for Al₂O₃.", "In 97 random steps of this kind, searched with one potential, a second search with twice the tries found a path more than 0.1 eV lower, or one with no barrier, in 16, where barriers averaged 0.9 eV. Three slower ones hadn't ended, and neither search can find a mechanism that wasn't among its routes.", "On our structures, mostly of non-metals, VASP's single points repeated 133 of r²SCAN+rVV10's barriers to 0.008 eV on average (1% of their mean size), and 159 reaction energies to 0.012 eV (1%). A finer k-mesh moved such values by under 0.01 eV on average (under 1%), and by 0.17 eV at most.", "Energies are electronic ones, extrapolated to no smearing, with no zero-point, thermal or entropy terms and no spin–orbit coupling. They hold for this slab and coverage, and the slab's size wasn't varied for this case."], "doubts": ["Some of these results are doubtful; see the notes after them."], "reacting_bonds": {"site_and_mechanism": "at an OH bonded to three In, with that group's own hydrogen", "bonds_to_form": ["H134–N140", "Sn138–O128"], "bonds_to_break": ["O128–H134"], "bonds_free_to_break_or_stay": ["In109–N140", "Sn138–N140"]}, "outcome": "One saddle was found on the path.", "values": [{"quantity": "barrier, for a later part of the step", "definition": "The energy of the saddle less that of the surface before the step. The path itself starts 0.39 eV above the latter, and no barrier between those two was calculated.", "eV": {"r²SCAN+rVV10": 1.07, "HSE06-D3(BJ)": 1.19, "rev-vdW-DF2": 0.81, "RPBE": 0.59}, "agreement": "The slab's 3 methods with dispersion span 0.38 eV, or 36% of r²SCAN+rVV10's value.", "zero_point_term_to_add_eV": {"r²SCAN+rVV10": 0.04}}, {"quantity": "reverse barrier, for a part of the step", "definition": "The energy of the saddle less that of the path's end.", "eV": {"r²SCAN+rVV10": 0.01, "HSE06-D3(BJ)": 0.01, "rev-vdW-DF2": -0.01, "RPBE": -0.04}, "agreement": "The slab's 3 methods with dispersion lie on both sides of zero, and span 0.02 eV.", "zero_point_term_to_add_eV": {"r²SCAN+rVV10": -0.01}}, {"quantity": "largest rise", "definition": "Each method's own largest rise from one state to a later one, between the reactants and the products, among the states that it calculated. In r²SCAN+rVV10 it's from the surface before the step to the products apart.", "eV": null, "withheld_because": ["The surface after the step isn't the equation's product, since Sn138–O128 parted again as it relaxed."]}, {"quantity": "reaction energy", "definition": "The energy of the products apart less that of the surface before the step. It's negative where the step releases energy. The surface after was relaxed from this path's end, and may not be in its lowest form.", "eV": null, "withheld_because": ["The surface after the step isn't the equation's product, since Sn138–O128 parted again as it relaxed."]}, {"quantity": "reaction energy to the lowest product found", "definition": "The same equation's energy, to the lowest product of a separate search over sites and conformers, which a learned potential proposed and DFT relaxed. No path to that product was calculated. This case's series take this value. Its route or site, before it relaxed: at an OH bonded to three In, with that group's own hydrogen. In it In109 is bonded to O122, O118, O95, O84 and O99; O128 is bonded to In108, In115 and Sn138; Sn138 is bonded to O130, N149, O124, N158 and O128.", "eV": {"r²SCAN+rVV10": 2.27, "HSE06-D3(BJ)": 2.31, "rev-vdW-DF2": 1.94, "RPBE": 0.89}, "agreement": "The slab's 3 methods with dispersion agree on the sign, and span 0.37 eV, or 16% of r²SCAN+rVV10's value. RPBE, without dispersion, has the same sign as r²SCAN+rVV10."}, {"quantity": "reaction energy before anything leaves", "definition": "The energy of the path's end less that of the surface before the step.", "eV": {"r²SCAN+rVV10": 1.06, "HSE06-D3(BJ)": 1.18, "rev-vdW-DF2": 0.82, "RPBE": 0.63}, "agreement": "The slab's 3 methods with dispersion agree on the sign, and span 0.36 eV, or 34% of r²SCAN+rVV10's value. RPBE, without dispersion, has the same sign as r²SCAN+rVV10.", "zero_point_term_to_add_eV": {"r²SCAN+rVV10": 0.05}}, {"quantity": "desorption energy of what leaves", "definition": "The energy of the products apart less that of the path's end. It includes the surface's relaxation afterwards, and no barrier to it was searched for.", "eV": null, "withheld_because": ["The surface after the step isn't the equation's product, since Sn138–O128 parted again as it relaxed."]}], "notes": ["No rate is given, since the barrier or the vibrations that were calculated don't support one."], "states": {"about": "All of these are r²SCAN+rVV10's, unless a key names another method. An atom's number is its place in the cell, and a bonded neighbour is any atom within about 1.3 times the sum of the covalent radii, which at a saddle can be a mere contact. Energies count from the surface before the step, with any arriving gas far away. An imaginary wavenumber is from DFT's curvature along a direction that the optimiser's model gave, so its size is a lower limit. Stiff vibrations are the harmonic ones above 1300 cm⁻¹, of the atoms around the reacting bonds alone. A slab's gap and edges are those of the whole thin slab at its k-points, surface states and underside included, so they aren't the material's own. Where a molecule has no bound empty level, its LUMO is a state of its box. The dipole is the whole cell's, and is positive where its positive end is on top.", "in_order": [{"state": "the surface before the step", "is": "a minimum", "energy_eV": 0.0, "lengths_Å": {"H134–N140": 4.96, "Sn138–O128": 4.53, "O128–H134": 0.97, "In109–N140": 2.37, "Sn138–N140": 2.11}, "stiff_vibrations_per_cm": [3627], "bonded_neighbours_Å": {"In109": "O118 2.12, O95 2.14, O122 2.19, O84 2.21, O99 2.31, N140 2.37", "O128": "H134 0.97, In108 2.18, In105 2.25, In115 2.46", "H134": "O128 0.97", "Sn138": "O130 1.92, N149 2.03, N158 2.10, N140 2.11", "N140": "C141 1.48, C139 1.48, Sn138 2.11, In109 2.37"}, "bader_charges_e": {"In109": 1.93, "O128": -1.29, "H134": 0.61, "Sn138": 2.17, "N140": -1.19}, "gap_eV": {"r²SCAN+rVV10": 1.31, "HSE06-D3(BJ)": 2.24}, "band_edges_from_the_vacuum_eV": {"r²SCAN+rVV10": {"highest_filled": -4.95, "lowest_empty": -3.64}, "HSE06-D3(BJ)": {"highest_filled": -5.6, "lowest_empty": -3.36}}, "dipole_e_Å": 0.31}, {"state": "the path's start", "is": "a minimum", "energy_eV": 0.39, "lengths_Å": {"H134–N140": 1.02, "Sn138–O128": 3.84, "O128–H134": 5.31, "In109–N140": 5.76, "Sn138–N140": 2.43}, "other_bonds_since_the_reactants": "O124–Sn138 formed"}, {"state": "the saddle", "is": "a saddle", "energy_eV": 1.07, "lengths_Å": {"H134–N140": 1.02, "Sn138–O128": 2.53, "O128–H134": 3.92, "In109–N140": 5.59, "Sn138–N140": 2.4}, "angles_deg": {"O128–H134–N140": 67, "In109–N140–H134": 31, "Sn138–N140–H134": 86, "H134–O128–Sn138": 39, "N140–Sn138–O128": 95}, "imaginary_wavenumber_per_cm": 67, "stiff_vibrations_per_cm": [1442, 3415], "bonded_neighbours_Å": {"In109": "O118 2.13, O122 2.14, O95 2.15, O84 2.17, O99 2.25", "O128": "In108 2.11, In115 2.15, Sn138 2.53", "H134": "N140 1.02", "Sn138": "O130 1.97, O124 2.10, O128 2.53, N149 2.10, N158 2.18, N140 2.40", "N140": "H134 1.02, C139 1.46, C141 1.47, Sn138 2.40"}, "bader_charges_e": {"In109": 1.93, "O128": -1.28, "H134": 0.41, "Sn138": 2.26, "N140": -1.1}, "gap_eV": {"r²SCAN+rVV10": 1.34, "HSE06-D3(BJ)": 2.19}, "dipole_e_Å": 0.46, "other_bonds_since_the_reactants": "O124–Sn138 formed, and In105–O128 parted"}, {"state": "the path's end", "is": "a minimum", "energy_eV": 1.06, "lengths_Å": {"H134–N140": 1.02, "Sn138–O128": 2.3, "O128–H134": 3.76, "In109–N140": 5.61, "Sn138–N140": 2.38}, "stiff_vibrations_per_cm": [1446, 3404], "bonded_neighbours_Å": {"In109": "O118 2.14, O122 2.14, O95 2.14, O84 2.17, O99 2.25", "O128": "In108 2.13, In115 2.17, Sn138 2.30", "H134": "N140 1.02", "Sn138": "O130 1.99, O124 2.11, O128 2.30, N149 2.11, N158 2.22, N140 2.38", "N140": "H134 1.02, C139 1.46, C141 1.47, Sn138 2.38"}, "bader_charges_e": {"In109": 1.93, "O128": -1.29, "H134": 0.41, "Sn138": 2.29, "N140": -1.1}, "gap_eV": {"r²SCAN+rVV10": 1.2, "HSE06-D3(BJ)": 2.03}, "dipole_e_Å": 0.39, "other_bonds_since_the_reactants": "O124–Sn138 formed, and In105–O128 parted"}, {"state": "the surface after the step", "is": "a minimum", "lengths_Å": {"Sn138–O128": 3.9}, "bonded_neighbours_Å": {"In109": "O118 2.10, O84 2.13, O122 2.15, O95 2.16, O99 2.26", "O128": "In108 2.09, In105 2.15, In115 2.15", "Sn138": "O130 1.92, O124 2.00, N149 2.06, N158 2.07"}, "bader_charges_e": {"In109": 1.91, "O128": -1.25, "Sn138": 2.16}, "gap_eV": {"r²SCAN+rVV10": 1.64, "HSE06-D3(BJ)": 2.6}, "band_edges_from_the_vacuum_eV": {"r²SCAN+rVV10": {"highest_filled": -5.4, "lowest_empty": -3.76}, "HSE06-D3(BJ)": {"highest_filled": -6.06, "lowest_empty": -3.46}}, "dipole_e_Å": 0.22, "other_bonds_since_the_reactants": "O124–Sn138 formed"}, {"state": "the leaving gas", "is": "a molecule of C₂H₇N", "lengths_Å": {"H134–N140": 1.01}, "stiff_vibrations_per_cm": [1476, 3515], "bonded_neighbours_Å": {"H134": "N140 1.01", "N140": "H134 1.01, C139 1.45, C141 1.45"}, "bader_charges_e": {"H134": 0.34, "N140": -1.03}, "homo_lumo_gap_eV": {"r²SCAN+rVV10": 5.15, "HSE06-D3(BJ)": 5.6}}]}, "structures": {"about": "Positions in Å of the reacting groups and the atoms that hold them, with the vacuum along +z. The slab is periodic in its plane, so two bonded atoms may be printed a cell apart. The minima and saddles are r²SCAN+rVV10's.", "the path's start": "O84 6.87 0.05 12.10; O95 9.11 0.79 13.68; O99 7.54 -2.15 13.93; In105 12.55 -2.92 14.20; In108 14.26 -0.05 14.23; In109 7.16 0.06 14.22; In115 10.97 0.01 14.44; O118 5.32 -0.78 14.80; O122 6.94 2.10 14.86; O124 10.95 2.42 15.12; O128 12.70 -1.03 15.23; O130 10.08 0.01 16.36; H134 9.13 0.52 18.84; Sn138 10.70 1.70 17.04; C139 10.10 1.42 20.38; N140 10.10 0.64 19.14; C141 10.65 -0.71 19.32; H142 11.13 1.57 20.71; H143 9.56 0.92 21.19; H144 9.65 2.40 20.21; H145 10.67 -1.20 18.34; H146 10.05 -1.30 20.02; H147 11.67 -0.63 19.71; N149 12.64 2.17 17.61; N158 9.03 2.95 17.15", "the saddle": "O84 6.86 0.04 12.10; O95 9.11 0.78 13.54; O99 7.56 -2.15 13.92; In105 12.53 -3.11 14.08; In108 14.21 0.04 14.38; In109 7.22 0.05 14.24; In115 10.95 0.05 14.25; O118 5.33 -0.78 14.77; O122 6.99 2.09 14.87; O124 11.04 2.34 15.01; O128 12.55 -0.31 15.64; O130 9.79 -0.05 16.06; H134 9.67 -0.29 18.28; Sn138 11.01 1.30 16.83; C139 10.47 0.30 20.08; N140 10.59 -0.15 18.69; C141 11.28 -1.45 18.57; H142 11.46 0.40 20.52; H143 9.90 -0.41 20.69; H144 9.98 1.27 20.11; H145 11.38 -1.69 17.51; H146 10.73 -2.24 19.09; H147 12.28 -1.37 19.01; N149 12.83 2.05 17.55; N158 9.32 2.64 17.13", "the path's end": "O84 6.85 0.04 12.10; O95 9.11 0.78 13.53; O99 7.56 -2.15 13.93; In105 12.53 -3.15 14.05; In108 14.20 0.06 14.40; In109 7.22 0.05 14.24; In115 10.94 0.05 14.23; O118 5.33 -0.78 14.77; O122 6.99 2.09 14.87; O124 11.06 2.34 14.98; O128 12.53 -0.18 15.70; O130 9.80 -0.05 16.04; H134 9.76 -0.32 18.24; Sn138 11.10 1.26 16.79; C139 10.56 0.28 20.03; N140 10.69 -0.18 18.65; C141 11.39 -1.47 18.54; H142 11.56 0.37 20.47; H143 9.98 -0.42 20.64; H144 10.08 1.26 20.06; H145 11.46 -1.74 17.49; H146 10.85 -2.25 19.09; H147 12.39 -1.37 18.95; N149 12.88 2.11 17.55; N158 9.37 2.61 17.11"}, "notes_on_the_results": {"doubts": ["At the path's start O128–H134 parted already. No saddle was located for that, and one may lie higher."]}, "run_times": ["search for the lowest product with the learned potential PET-MAD and D3(BJ), 2 runs (165 to 175 atoms): 853 to 1,026 s each on 16 vCPUs (AMD EPYC).", "first guesses at the step's saddles with the learned potential PET-MAD and D3(BJ), 2 runs (165 to 175 atoms): 938 to 948 s each on 16 vCPUs (AMD EPYC, Intel Xeon).", "relaxations with a learned potential, and not DFT, 2 runs (155 to 165 atoms): 29 to 66 s each on one shared H100.", "checks of the proposed structures with the learned potential PET-MAD and D3(BJ), 3 runs (165 to 175 atoms): 80 to 217 s each on 8 vCPUs (AMD EPYC).", "r²SCAN+rVV10 relaxation in our DFT code, with the learned potential PET-MAD choosing the steps, 11 runs (138 to 165 atoms): 72 to 577 s each on 16 vCPUs (AMD EPYC, Intel Xeon).", "r²SCAN+rVV10 single point in our DFT code, with a search for lower electronic states, 14 runs (138 to 165 atoms): 74 to 569 s each on 16 vCPUs (AMD EPYC, Intel Xeon, Intel Xeon 6975P-C, Intel Xeon Platinum 8259CL).", "r²SCAN+rVV10 relaxation of a molecule in our DFT code, with the learned potential PET-MAD choosing the steps (37 atoms): 37 s on 16 vCPUs (AMD EPYC).", "r²SCAN+rVV10 single point of a molecule in our DFT code, with a search for lower electronic states (37 atoms): 30 s on 16 vCPUs (AMD EPYC).", "search for the step's paths with the learned potential PET-MAD and D3(BJ) (165 atoms): 8,416 s on 16 vCPUs (AMD EPYC).", "searches for saddles and their ends with a learned potential, and not DFT, 3 runs (165 atoms): 30 to 628 s each on one shared H100.", "turning groups about their bonds, with no energies: 3 s on 4 vCPUs (AMD EPYC).", "r²SCAN+rVV10 search for saddles and their ends in our DFT code, with the learned potential PET-MAD choosing the steps (165 atoms): 3,866 s on 16 vCPUs (Intel Xeon).", "r²SCAN+rVV10 relaxation of a molecule in our DFT code, with the learned potential PET-MAD choosing the steps, 2 runs (10 atoms): 21 to 82 s each on 8 vCPUs (AMD EPYC, Intel Xeon).", "r²SCAN+rVV10 single point of a molecule in our DFT code, with a search for lower electronic states, 2 runs (10 atoms): 19 to 79 s each on 8 vCPUs (AMD EPYC, Intel Xeon).", "rev-vdW-DF2 single point in our DFT code, with a search for lower electronic states, 2 runs (155 to 165 atoms): 87 to 163 s each on 16 vCPUs (AMD EPYC, Intel Xeon).", "RPBE single point in our DFT code, with a search for lower electronic states, 2 runs (155 to 165 atoms): 81 to 87 s each on 16 vCPUs (AMD EPYC, Intel Xeon).", "HSE06-D3(BJ) single point in our DFT code, with a search for lower electronic states, 2 runs (155 to 165 atoms): 22 s each on one H100.", "rev-vdW-DF2 single point of a molecule in our DFT code, with a search for lower electronic states (10 atoms): 56 s on 8 vCPUs (Intel Xeon).", "RPBE single point of a molecule in our DFT code, with a search for lower electronic states (10 atoms): 30 s on 8 vCPUs (Intel Xeon).", "HSE06-D3(BJ) single point of a molecule in our DFT code, with a search for lower electronic states (10 atoms): 66 s on 8 vCPUs (Intel Xeon).", "rev-vdW-DF2 single points on 3 structures in our DFT code, with a search for lower electronic states (165 atoms): 533 s on 16 vCPUs (Intel Xeon).", "RPBE single points on 3 structures in our DFT code, with a search for lower electronic states (165 atoms): 342 s on 16 vCPUs (AMD EPYC).", "HSE06-D3(BJ) single points on 3 structures in our DFT code, with a search for lower electronic states (165 atoms): 78 s on one H100.", "r²SCAN+rVV10 force constants by finite differences in our DFT code, 4 runs (155 to 165 atoms): 1,243 to 2,821 s each on 16 vCPUs (AMD EPYC, Intel Xeon).", "r²SCAN+rVV10 force constants by finite differences in our DFT code (10 atoms): 242 s on 8 vCPUs (Intel Xeon)."]}